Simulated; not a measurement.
{"formula": "PbUO4", "space_group": "C2/c", "property": "refractive index and optical absorption", "method": {"name": "r²SCAN with spin–orbit coupling, by independent particles, with the shift that would give HSE06's gap without the coupling, and without excitons, local fields or phonons", "program": "dft", "known_error": "In our tests it missed 15 measured gaps of compounds of Tl, Pb or Bi by 0.4 eV on average, mostly too low, and eight refractive indices were 4% too high."}, "notes": ["Each transition is smeared by 0.1 eV, which limits how well an onset is placed.", "The remaining notes are on the crystal's structure and ground state.", "Where empty 5f levels set the gap, that in r²SCAN can be far narrower than a hybrid functional's, and we haven't tested it against measurement.", "With spin–orbit coupling a gap in r²SCAN is usually too narrow, so it needn't be nearer the real one than the gap without."], "caution": "Some of these results are doubtful; see the notes after them.", "structure": {"cell": {"a": 12.541, "b": 5.339, "c": 5.986, "beta": 104.33}, "sites": [["Pb", "4e", 0, 0.2322, 0.25], ["U", "4c", 0.25, 0.25, 0], ["O", "8f", 0.1033, 0.0868, 0.9599], ["O", "8f", 0.192, 0.5197, 0.1824]], "relaxed_in": "r²SCAN", "starting_structure": "a guess, made by putting other elements into another crystal's structure, and relaxing or resizing it with learned potentials"}, "values": {"refractive_index_at_long_wavelengths": 2.21, "electronic_permittivity": 4.89, "refractive_index_at_589_nm": 2.29, "refractive_index_at_589_nm_by_polarisation": {"at 35° from c": 2.21, "along b": 2.29, "at 20° from a": 2.37}, "birefringence_at_long_wavelengths": 0.151, "birefringence_at_589_nm": 0.157, "abbe_number": 20, "onset_of_direct_absorption_at_1_per_μm_eV": 3.43, "onset_above_band_gap_eV": 0.09, "onset_of_direct_absorption_at_10_per_μm_eV": 4.11, "direct_absorption_at_589_nm_per_μm": 0, "efficiency_of_an_ideal_solar_cell_0.5_μm_thick_by_direct_absorption_percent": 1.6}, "ground_state": {"method": "r²SCAN", "program": "dft", "energy_above_hull_meV_per_atom": 0, "magnetic_order": "none"}, "notes_on_the_results": {"notes": ["Every transition is moved up by 1.46 eV, which without the coupling would make the least direct gap 3.68 eV, as in HSE06. The coupling narrows r²SCAN's least direct gap by 0.34 eV, to 1.87 eV, which the shift makes 3.33 eV. It narrows r²SCAN's band gap by 0.34 eV, and the same change turns the 3.68 eV in HSE06 into 3.33 eV.", "The polarisations' onsets lie close together: their spread, from where one reaches 1 per μm to where all do, is 0.07 eV.", "Up to 10 eV, the mean ε₂, smoothed by 0.1 eV, has a peak of 6.7 at 7.8 eV.", "Without the coupling, by the same functional and shift, absorption would reach 1 per μm at 3.96 eV, which is 0.28 eV above its band gap of 3.68 eV; the spread between polarisations would be 0.19 eV; the index at 589 nm would be 2.28; the Abbe number would be 21.8; a film's efficiency would be 0.2%.", "With an empty 5f shell, the real absorption can begin far under HSE06's gap. UO₃'s begins about 1 eV under it (Wei et al., Chem. Sci. 16, 6744, 2025), and uranyl salts absorb from 2.5 eV (Skrodzki et al., Sci. Rep. 8, 11629, 2018), though our HSE06 gives UO₂F₂ a gap of 5.0 eV. r²SCAN misplaces the f levels of uranium, so the transitions from or to them are unreliable."]}, "run_times": {"this_property": ["r²SCAN single point (12 atoms, 48 k-points): 11 s on 4 vCPUs (Intel Xeon).", "HSE06 single point with band energies (12 atoms, 48 k-points, bands at 6 k-points): 2.3 min on 16 vCPUs (Intel Xeon).", "r²SCAN+SOC single point with band energies (12 atoms, 48 k-points, with a search for the band edges over many further k-points): 19 s on 16 vCPUs (Intel Xeon).", "r²SCAN+SOC single point with independent-particle optics (12 atoms, 75 k-points, 2,025-point k-mesh for the optics, 130 empty bands): 31 min on 32 vCPUs (Intel Xeon).", "r²SCAN single point with independent-particle optics (12 atoms, 75 k-points, 2,025-point k-mesh for the optics, 117 bands): 70 s on 16 vCPUs (Intel Xeon).", "r²SCAN single point with independent-particle optics (12 atoms, 100 k-points, 117 bands, k·p interpolation between the k-points): 66 s on 4 vCPUs (Intel Xeon).", "Together these used 18 vCPU-hours."]}}